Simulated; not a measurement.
{"formula": "Y2Ni3Zn", "space_group": "Fmmm", "property": "plasma frequency and Fermi velocity", "method": {"name": "r²SCAN", "program": "The DFT code and BoltzTraP2 26.3.1", "known_error": "In our tests on 28 metals, its plasma frequencies missed the measured ones by 13% in the median and were mostly too high, most of all in the magnets Fe and FeSn, at 1.7 and 2.6 times the measured."}, "notes": ["BoltzTraP2 interpolated the bands from 1174 irreducible k-points. The sums over the Fermi surface are at 300 K, without spin–orbit coupling. The plasma frequency is Drude's, unscreened. All electrons are taken to have one mean free path λ, which isn't calculated. Correlations that make electrons heavier are left out.", "These are the figures of the magnetic order that is given, and can change much with that order."], "caution": "The crystal's structure or ground state is in some doubt; see the notes after the results.", "values": {"plasma_frequency_eV": 3.55, "rms_fermi_velocity_1e5_m_per_s": 3.36, "resistivity_times_mean_free_path_1e-16_ohm_m2": 14.8, "lowest_plasma_frequency_eV": 3.48, "highest_plasma_frequency_eV": 3.6, "resistivity_times_mean_free_path_along_best_axis_1e-16_ohm_m2": 14.5, "resistivity_times_mean_free_path_along_worst_axis_1e-16_ohm_m2": 15.0, "spin_polarisation_of_current_percent": 10}, "structure": {"cell": {"a": 7.443, "b": 8.135, "c": 14.041}, "sites": [["Y", "8f", 0.25, 0.25, 0.25], ["Y", "8g", 0.2485, 0, 0], ["Ni", "8i", 0, 0, 0.1643], ["Ni", "16m", 0, 0.2461, 0.0822], ["Zn", "8i", 0, 0, 0.3335]], "relaxed_in": "r²SCAN", "starting_structure": "a calculated one from the Alexandria database"}, "ground_state": {"method": "r²SCAN", "program": "dft", "energy_above_hull_meV_per_atom": 77, "magnetic_order": "ferromagnetic", "kind_of_order_is_decided_in_this_method": false}, "notes_on_the_results": {"notes": ["The plasma frequency is 3.60 eV along c, 3.59 along a and 3.48 along b, with a root mean square of 3.55.", "The resistivity times λ is 14.5 × 10⁻¹⁶ Ω m² along c, 14.8 along b and 15.0 along a, with a harmonic mean of 14.8.", "The mean plasma frequency is 2.64 eV for the majority spin and 2.38 eV for the minority spin, which add in squares. In these sums the two spins have 0.34 and 0.42 states per eV and atom, with root-mean-square velocities of 3.73 and 3.03 × 10⁵ m/s. With one relaxation time, the current's spin polarisation is 10%, in favour of the majority spin.", "The remaining notes are on the crystal's structure and ground state.", "The magnetic order is undecided, since the lowest states are too close to rank with confidence. DFT often gives a metal weak moments that the real one lacks, so this one's may not be real."]}, "run_times": {"this_property": ["r²SCAN single point with band energies, 9 runs (12 atoms, 432 k-points, spin-polarised): from 29 s (bands at 79 k-points) to 1.9 min (bands at 320 k-points) on 16 vCPUs (Intel Xeon), summing to 9.8 min.", "BoltzTraP2, band interpolation and Boltzmann transport, 4 runs (12 atoms, 14 bands): from 5 s (79 irreducible k-points) to 16 s (1,174 irreducible k-points) on 4 vCPUs (AMD EPYC), summing to 37 s.", "Together these used 2.7 vCPU-hours."]}}